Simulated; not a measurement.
{"formula": "Sr2TaN3", "space_group": "Cmc2_1", "property": "relaxed structure and formation energy", "method": {"name": "r²SCAN", "program": "dft", "known_error": "On compounds other than oxides and halides in our tests, it missed measured formation enthalpies by 0.06 eV per atom and volumes by 1.6% on average. Its competing phases and elements may have used any of our builds. Put on one zero, their energies agreed within 0.13 meV per atom in nine of ten, but about one magnetic run in fifty ended in another state."}, "notes": ["A learned potential took the relaxation's first steps, and DFT finished it. No distortion of lower symmetry was looked for, except any that an order of spins or orbitals brings, so the crystal may be unstable against one.", "The values with spin–orbit coupling rest on a further run, with no atom moved. All the others leave it out.", "The hull is built from a list of measured and predicted phases of these elements, in the same method. Most of those were relaxed by a learned potential and then loosely by DFT, which in a few left the potential's cell as it was.", "In our tests the cohesive energies of 22 transition metals missed by 0.4 eV per atom on average, and a compound carries its elements' errors in proportion.", "A label such as N1 counts that element's sites, in the structure's order.", "The formation energy is relative to fcc Sr (ferromagnetic in r²SCAN, unlike the real metal; the moments lower that metal by about 8 meV per Sr atom), bcc Ta and N₂ molecules.", "The gap in r²SCAN is typically 20 to 30% too narrow, by our tests."], "structure": {"cell": {"a": 11.783, "b": 6.869, "c": 5.579}, "sites": [["Sr", "8b", 0.1612, 0.1703, 0], ["Ta", "4a", 0, 0.345, 0.4732], ["N", "4a", 0, 0.3933, 0.1271], ["N", "8b", 0.1366, 0.198, 0.5318]], "relaxed_in": "r²SCAN", "before_relaxation": {"source": "a guess, made by putting other elements into another crystal's structure, and relaxing or resizing it with learned potentials", "space_group": "Cmc2_1", "cell": {"a": 11.76, "b": 6.818, "c": 5.628}, "sites": [["Sr", "8b", 0.1609, 0.1716, 0], ["Ta", "4a", 0, 0.3443, 0.4739], ["N", "4a", 0, 0.3922, 0.1301], ["N", "8b", 0.1369, 0.1969, 0.5328]]}}, "values": {"formation_energy_eV_per_atom": -1.357, "energy_above_hull_meV_per_atom": 0, "cohesive_energy_eV_per_atom": 5.68, "band_gap_eV": 2.66, "gap_is_direct": false, "least_direct_gap_eV": 2.85, "density_g_per_cm3": 5.86, "volume_Å3_per_atom": 18.81, "magnetic_order": "none", "formation_energy_with_spin_orbit_eV_per_atom": -1.356, "band_gap_with_spin_orbit_eV": 2.66, "least_direct_gap_with_spin_orbit_eV": 2.84, "dimensions_of_bonding": 3, "is_polar": true, "nearest_neighbours_Å": {"Ta–N": 1.93, "Sr–N": 2.54}, "neighbours": {"Sr": "5 N (4 at 2.54 to 2.63 and 1 at 2.99 Å) [distorted SrN₅ trigonal bipyramid]", "Ta": "4 N (2 at 1.93, 1 at 1.96 and 1 at 1.99 Å), 2 Sr at 3.47 Å and 2 Ta at 3.51 Å [TaN₄ tetrahedron, angles 105 to 114°]", "N1": "2 Ta at 1.96 and 1.99 Å (125° apart) and 2 Sr at 2.54 Å", "N2": "1 Ta at 1.93 Å and 4 Sr (2 at 2.55, 1 at 2.63 and 1 at 2.99 Å)"}, "shortest_distances_of_other_pairs_Å": {"Sr–Sr": 3.64}, "lowest_mixture_of_other_formulas": [{"formula": "Sr5TaN5", "space_group": "Pbcm", "share_of_atoms": 0.611, "formation_energy_eV_per_atom": -1.134, "structure_is_by_analogy": true}, {"formula": "SrTa2N4", "space_group": "Cmcm", "share_of_atoms": 0.389, "formation_energy_eV_per_atom": -1.306, "structure_is_from": "Alexandria"}], "energy_above_that_mixture_meV_per_atom": -156}, "measured": ["Measured on Sr2TaN3 (C2/c): volume 17.68 Å³/atom (diffraction)."], "notes_on_the_results": {"notes": ["Through its 5 N, Sr shares edges with 4 Sr and 1 Ta, and corners with 5 Sr (Sr–N–Sr 97 to 166°) and 4 Ta. Through its 4 N, Ta shares edges with 2 Sr, and corners with 8 Sr and 2 Ta (Ta–N–Ta 125°).", "Another structure of this formula, a measured one (COD 1531138) in space group C2/c, lies 1 meV per atom above the crystal, which counts as a tie, and its volume is about 6% smaller.", "The relaxed crystal is itself among the listed phases, one built by analogy with a form of Mg₂TaN₃.", "No moments survive from a start with parallel spins.", "The band gap is indirect, from the zone-boundary point k = (1, 0, 0) to Γ. The least direct gap lies at Γ. Here k is in the reciprocal axes of the conventional cell."]}, "run_times": {"relaxation_and_ground_state": ["The learned potential PET-MAD, first guess at the structure, which DFT may not use (12 atoms): 15 s on 4 vCPUs (Intel Xeon).", "r²SCAN single point, 3 runs (12 atoms): from 8 s (36 k-points) to 16 s (160 k-points) on 4 vCPUs (AMD EPYC), summing to 38 s.", "r²SCAN relaxation (12 atoms, 48 k-points, 6 steps): 21 s on 4 vCPUs (AMD EPYC).", "r²SCAN single point with band energies, 2 runs (12 atoms, 48 k-points): 10 s (bands at 8 k-points) and 18 s (bands at 68 k-points) on 4 vCPUs (AMD EPYC).", "r²SCAN+SOC single point with band energies (12 atoms, 36 k-points, bands at 11 k-points): 13 s on 16 vCPUs (AMD EPYC).", "Together these used 10 vCPU-minutes."]}}